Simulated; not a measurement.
{"formula": "La2Mg2Rh4B", "space_group": "I4/mmm", "property": "Bader charges", "method": {"name": "r²SCAN, with Bader's analysis of the density", "program": "our DFT code", "known_error": "In our tests on over 100 crystals, our DFT code's and VASP's mean charges of an element differed by 0.01 e in the median, and by about 0.3 e at most, in perchlorates, where our DFT code's match a calculation with all the electrons."}, "notes": ["A Bader charge is not an oxidation state: in a salt it's usually smaller, and in an alloy it also counts how the atoms share the space.", "Our own script averages the atoms' charges, and gives any maximum of the density on a bond between two like atoms of a non-metal or metalloid to those atoms.", "Electrons between the atoms, as in an electride, count as an atom's unless the density has a maximum there."], "values": {"mean_charges_e": {"La": 1.37, "Mg": 1.51, "Rh": -1.33, "B": -0.44}, "mean_basin_volumes_Å3": {"La": 20.0, "Mg": 6.4, "Rh": 24.5, "B": 11.2}}, "structure": {"cell": {"a": 6.387, "c": 7.934}, "sites": [["La", "4d", 0, 0.5, 0.25], ["Mg", "4e", 0, 0, 0.3143], ["Rh", "8h", 0.2332, 0.2332, 0], ["B", "2a", 0, 0, 0]], "relaxed_in": "r²SCAN", "starting_structure": "a calculated one from the Alexandria database"}, "ground_state": {"method": "r²SCAN", "program": "our DFT code", "energy_above_hull_meV_per_atom": 94, "magnetic_order": "none"}, "run_times": {"this_property": ["Our DFT code, r²SCAN single point with Bader charges (9 atoms, 8×8×8 k-mesh): 19 s on 4 vCPUs (AMD EPYC)."]}}